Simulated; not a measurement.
{"formula": "Ag3BiTe3", "space_group": "R-3", "property": "dielectric response", "method": {"name": "r²SCAN perturbation theory for the field, and r²SCAN+rVV10 finite displacements for the vibrations, at 0 K", "program": "dft", "known_error": "In our tests of r²SCAN on salts of Pb or Bi, without spin–orbit coupling, the static permittivity was typically 17% from the measured one and up to 68% (12 crystals), and the electronic permittivity was typically 26% too low where it was over 10 (6 crystals)."}, "notes": ["The indices and the reflectance, at normal incidence, hold well below the gap and above the vibrations, and the polarisability is by Clausius and Mossotti's relation. A single permittivity is a mean over directions, and the single index and the reflectance follow from the mean electronic permittivity. The principal indices are listed lowest first, and the birefringence is their spread.", "Tensors have x along a and y in the plane of a and b, and a Born tensor is that of the atom at its site's listed position, with a row for each direction of the field.", "The listed frequencies are harmonic, at Γ and transverse, with each degenerate set given once. Stability away from Γ wasn't calculated.", "The remaining notes are on the crystal's structure and ground state.", "The ground state's two gaps alone don't show whether spin–orbit coupling has inverted the bands.", "r²SCAN+rVV10 puts Cu's and Ag's filled d levels too high, so such a compound's gap is typically 0.6 to 1.1 eV too narrow, and can close.", "With spin–orbit coupling a gap in r²SCAN+rVV10 is usually too narrow, unless the bands are inverted, so it needn't be nearer the real one than the gap without."], "caution": "Some of these results are doubtful; see the notes after them.", "structure": {"cell": {"a": 7.717, "c": 22.679}, "sites": [["Ag", "18f", 0.0085, 0.3693, 0.3658], ["Bi", "6c", 0, 0, 0.1681], ["Te", "18f", 0.0005, 0.685, 0.4256]], "relaxed_in": "r²SCAN+rVV10", "starting_structure": "a calculated one from the Alexandria database"}, "values": {"static_permittivity": 66.2, "electronic_permittivity": 20.1, "ionic_permittivity": 46.1, "refractive_index": 4.48, "principal_refractive_indices": [4.323, 4.556, 4.556], "birefringence": 0.233, "reflectance_below_the_gap": 0.403, "electronic_polarisability_Å3_per_formula_unit": 40.2, "static_permittivity_tensor": [[84.9, 0, 0], [0, 84.9, 0], [0, 0, 28.9]], "electronic_permittivity_tensor": [[20.8, 0, 0], [0, 20.8, 0], [0, 0, 18.7]], "born_charges_e": [{"site": "Ag", "mean": 1.59, "tensor": [[1.71, 0.4, 0.15], [0.44, 1.28, 0.17], [0.22, -0.12, 1.77]]}, {"site": "Bi", "mean": 6.56, "tensor": [[7.55, 0.16, 0], [-0.16, 7.55, 0], [0, 0, 4.57]]}, {"site": "Te", "mean": -3.77, "tensor": [[-4.34, -0.84, -0.5], [-0.78, -3.69, 1.47], [-0.49, 1.14, -3.29]]}], "infrared_active_frequencies_cm-1": [39, 40, 56, 58, 74, 87, 90, 107, 114, 116, 136, 136], "permittivity_that_each_adds": [0.05, 29.3, 0.02, 4.19, 1.79, 7.36, 0.05, 2.39, 0.84, 0.12, 0.06, 0.01], "other_optical_frequencies_cm-1": [31, 32, 42, 44, 60, 65, 76, 90, 106, 112, 114, 121, 138, 138], "highest_polar_longitudinal_frequency_cm-1": 140}, "ground_state": {"method": "r²SCAN+rVV10", "program": "dft", "energy_above_hull_meV_per_atom": 35, "magnetic_order": "none"}, "notes_on_the_results": {"notes": ["The least direct gap is only 1.10 eV in r²SCAN+rVV10, whose gaps are usually too narrow, and spin–orbit coupling is left out, so the electronic permittivity and the figures that follow from it may be far off.", "Of the 46.1 that the ions add to the mean permittivity, 29.3 comes from the vibration at 40 cm⁻¹ (kinetic energy 69% Ag and 27% Te), 7.36 from that at 87 cm⁻¹ (45% Ag, 39% Te and 16% Bi) and 4.19 from that at 58 cm⁻¹ (47% Bi, 34% Ag and 18% Te). The polar vibrations' mean frequency, weighted by what each adds and taken over inverse squares, is 47 cm⁻¹.", "The lowest optical vibration's kinetic energy is 45% Ag, 41% Bi and 13% Te, and the highest one's 56% Ag and 41% Te.", "Spin–orbit coupling may invert the bands, and these values, which leave it out, could then be far off.", "The structure's symmetry forbids piezoelectricity."]}, "run_times": {"this_property": ["r²SCAN+rVV10 finite-difference Γ-point phonons with their ground state, 2 runs (14 atoms): 3.4 min (4×4×4 k-mesh) and 14 min (245 k-points) on 16 vCPUs (Intel Xeon).", "r²SCAN DFPT permittivity and Born charges with their ground state (14 atoms, 4×4×4 k-mesh, 7×7×7 k-mesh for the density and further k-points of its own for the field's response): 4.1 min on 16 vCPUs (AMD EPYC).", "Together these used 5.7 vCPU-hours."]}}